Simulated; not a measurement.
{"formula": "KTcF5", "space_group": "C2/c", "property": "effective masses", "method": {"name": "r²SCAN without spin–orbit coupling or phonons, as the bare bands' conductivity masses, averaged over each edge's carriers at 300 K", "program": "The DFT code and BoltzTraP2 26.3.1", "known_error": "We have no test on magnets or on bands as narrow as its holes', whose masses depend strongly on the functional, and whose real carriers often hop as small polarons."}, "notes": ["A carrier's mass is the harmonic mean over directions.", "The distance to the next band is the least at one k-point, among the states within 0.1 eV of the edge.", "The moments are held in their order, which a real crystal may have lost at 300 K. Another order, even of nearly the same energy, can halve or double a heavy mass.", "Values are capped at 50 mₑ. A heavier mass is only rough, and the interpolation's noise can make it far too light.", "Coordinates of k are in the reciprocal axes of the conventional cell.", "The remaining notes are on the crystal's structure and ground state.", "r²SCAN can choose the wrong magnetic order, or give one to a crystal that really has none."], "caution": "Some of these results are doubtful; see the notes after them.", "structure": {"cell": {"a": 9.744, "b": 7.329, "c": 7.87, "beta": 113.1}, "sites": [["K", "4e", 0, 0.469, 0.25], ["Tc", "4a", 0, 0, 0], ["F", "4e", 0, 0.0509, 0.25], ["F", "8f", 0.0149, 0.2595, 0.9747], ["F", "8f", 0.2121, 0.0206, 0.6061]], "relaxed_in": "r²SCAN", "starting_structure": "a calculated one from the Alexandria database"}, "values": {"electron_mass_mₑ": 1.3, "electron_masses_by_direction_mₑ": {"along c": 0.45, "along b": 33, "normal to the bc plane": "over 50"}, "electron_density_of_states_mass_mₑ": 7.0, "effective_density_of_conduction_states_at_300_K_per_cm3": 4.6e+20, "conduction_bottom_at": "Γ", "distance_to_the_next_conduction_band_of_its_spin_eV": 0.41, "hole_mass_mₑ": 36, "hole_masses_by_direction_mₑ": {"along a": 20, "along b": 30, "normal to the ab plane": "over 50"}, "hole_density_of_states_mass_mₑ": 19, "effective_density_of_valence_states_at_300_K_per_cm3": 2.1e+21, "valence_top_at": "zone-boundary point k = (1, 0, −0.5)", "distance_to_the_next_valence_band_of_its_spin_eV": 0.44}, "ground_state": {"method": "r²SCAN", "program": "dft", "energy_above_hull_meV_per_atom": 18, "magnetic_order": "antiferromagnetic"}, "notes_on_the_results": {"notes": ["The conduction band comes within 0.02 eV of its bottom at the zone-boundary point k = (1, 0, 0) too.", "Electrons, whose edge lies at Γ: 0.45 mₑ along c, 32.6 along b and 520 normal to the bc plane, with a harmonic mean of 1.34. Their band comes within 0.02 eV of that edge at the zone-boundary point k = (1, 0, 0), where the gap counts as direct. Their density-of-states mass, with all bands and valleys, is 7.00 mₑ. At the edge's own wavevector, the next band of its spin lies 0.52 eV higher. Among the states within 0.1 eV of the edge, that vertical distance falls to about 0.41 eV.", "The valence band comes within 0.02 eV of its top at the zone-boundary point k = (1, 0, 0) too.", "Holes, whose edge lies at the zone-boundary point k = (1, 0, −0.5): 19.7 mₑ along a, 29.9 along b and 28000 normal to the ab plane, with a harmonic mean of 35.7. Their band comes within 0.02 eV of that edge at the zone-boundary point k = (1, 0, 0), where the gap counts as direct. Their density-of-states mass, with all bands and valleys, is 19.0 mₑ. At the edge's own wavevector, the next band of its spin lies 0.51 eV lower. Among the states within 0.1 eV of the edge, that vertical distance falls to about 0.44 eV.", "The gap of these bands, 1.92 eV, is well under HSE06's, 3.51, so their edges may be other states than the real ones, or have other shapes.", "The remaining notes are on the crystal's structure and ground state.", "Without a U, the gap in r²SCAN of a compound with moments on an open d shell can be several times too narrow."]}, "run_times": {"this_property": ["r²SCAN single point with band energies, 5 runs (14 atoms, 144 k-points, spin-polarised): from 20 s (bands at 123 k-points) to 70 s (bands at 267 k-points) on 16 vCPUs, summing to 3.2 min.", "BoltzTraP2, band interpolation and Boltzmann transport (14 atoms, 6 bands, 653 irreducible k-points): 12 s on 4 vCPUs (AMD EPYC).", "Together these used 52 vCPU-minutes."]}}